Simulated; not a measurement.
{"formula": "Ba4Bi2As", "space_group": "C2/m", "property": "magnetic ground state among collinear orders", "method": {"name": "r²SCAN+rVV10", "program": "dft", "known_error": "On insulators without a U in our tests, it told rightly whether a magnet has a net moment or is an antiferromagnet in 124 of 135, missed measured ordered moments by 0.4 μB on average, and gave an order to 9 of 22 that really have none. Its competing phases and elements may have used any of our builds. Put on one zero, their energies agreed within 0.13 meV per atom in nine of ten, but about one magnetic run in fifty ended in another state."}, "notes": ["The moments are spins alone, and a site's is that within a sphere whose radius is about 0.4 of its atom's shortest bond.", "The ground state leaves out spin–orbit coupling, which may narrow or close its gap.", "Without spin–orbit coupling, the gap in r²SCAN+rVV10 of a compound of Pb, Bi or Po can be far wider than the real one, as it is in PbTe and Bi₂Te₃."], "caution": "Some of these results are doubtful; see the notes after them.", "values": {"magnetic_order": "antiferromagnetic", "kind_of_order_is_decided_in_this_method": true, "net_moment_μB_per_formula_unit": 0.0, "site_moments_μB": {"Bi": [0.15, -0.15]}, "list_of_orders": [{"order": "the ground state's order (spins opposed in all of the Bi–Bi pairs at 5.63 Å and none at 6.30 Å)", "energy_meV_per_magnetic_atom": -11.1}, {"order": "spins opposed in none of the Bi–Bi pairs at 5.63 Å and half at 6.30 Å", "energy_meV_per_magnetic_atom": -10.7}, {"order": "no moments", "energy_meV_per_magnetic_atom": 0}]}, "structure": {"cell": {"a": 12.903, "b": 5.101, "c": 9.687, "beta": 116.79}, "sites": [["Ba", "4i", 0.0777, 0, 0.3686], ["Ba", "4i", 0.3238, 0, 0.9311], ["Bi", "4i", 0.3542, 0, 0.3337], ["As", "2a", 0, 0, 0]], "relaxed_in": "r²SCAN+rVV10", "starting_structure": "a calculated one from the Alexandria database"}, "ground_state": {"method": "r²SCAN+rVV10", "program": "dft", "energy_above_hull_meV_per_atom": 74}, "notes_on_the_results": {"notes": ["By their coarse meshes of k-points, the list's energies can be several meV off.", "Spins are parallel out to 5.10 Å, and opposed in all of the Bi–Bi pairs at 5.65 Å and in none at 6.30 Å.", "This is the lowest state found from 11 collinear starts. The list's distances and energies, per Bi, are from rougher runs with fewer k-points, on the structure relaxed from parallel spins. With the two compared states relaxed and with the full k-points, this state lies 7.6 meV per Bi below the state without moments.", "Its bands and formation energy have no values with spin–orbit coupling, since the further runs for that didn't find the crystal's gap again, even without the coupling."]}}